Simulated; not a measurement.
{"formula": "CaMg2RuH8", "space_group": "P-3m1", "property": "spin–orbit splittings at the band edges", "method": {"name": "r²SCAN with spin–orbit coupling", "program": "dft", "known_error": "In our tests on 11 semiconductors with no atom heavier than tellurium, r²SCAN's split-off energies were typically 5% under the measured ones (in Carrier and Wei, arXiv:cond-mat/0403409), while its gaps are usually too narrow, and its spin splittings have had only one test against measurement (Sakano et al., arXiv:1205.3005)."}, "notes": ["The bands, and so the gap, were made self-consistent with spin–orbit coupling, with no atom moved.", "The crystal has an inversion, which with time reversal keeps every level twofold, so no band's spins are split.", "Coordinates of k are in the reciprocal axes of the conventional cell.", "The remaining notes are on the crystal's structure and ground state.", "The gap in r²SCAN is typically 20 to 30% too narrow, by our tests."], "values": {"r²SCAN_gap_without_the_coupling_eV": 2.98, "r²SCAN_gap_with_the_coupling_eV": 2.98, "valence_top_at": "near k = (0, 0, 0.33)", "conduction_bottom_at": "M", "valence_spin_splitting_meV": 0, "valence_spin_splitting_coefficient_α_eV_Å": 0, "conduction_spin_splitting_meV": 0, "conduction_spin_splitting_coefficient_α_eV_Å": 0}, "structure": {"cell": {"a": 4.582, "c": 6.276}, "sites": [["Ca", "1a", 0, 0, 0], ["Mg", "2d", "1/3", "2/3", 0.3644], ["Ru", "1b", 0, 0, 0.5], ["H", "2d", "1/3", "2/3", 0.0643], ["H", "6i", 0.1683, 0.8317, 0.6613]], "relaxed_in": "r²SCAN", "starting_structure": "a calculated one, made by putting other elements into a structure from the Materials Project or the Crystallography Open Database and relaxing it with the learned potential PET-OMat"}, "ground_state": {"method": "r²SCAN", "program": "dft", "energy_above_hull_meV_per_atom": 20, "magnetic_order": "none"}, "notes_on_the_results": {"notes": ["Without the coupling, neither edge is a threefold level that lies clear of the other bands, so no split-off energy is given."]}, "run_times": {"this_property": ["r²SCAN+SOC single point with band energies (12 atoms, 100 k-points, with a search for the band edges over many further k-points): 2 s on 16 vCPUs (AMD EPYC)."]}}